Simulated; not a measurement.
{"formula": "CePu3Br8", "space_group": "C2/m", "property": "orbital make-up of the electronic states", "method": {"name": "r²SCAN+rVV10, with Löwdin's projections of the states", "program": "our DFT code", "known_error": "In our tests on 61 crystals, our DFT code and VASP agreed within 0.05 eV on a centre and 1 point on a share nine times in ten, but another choice of orbitals often changes a share by 10 to 60% of itself, and typically moves a centre by 0.1 eV, or by 0.3 for an early metal's d and 0.7 for a metal's p."}, "notes": ["Our DFT code projects the states on free atoms' orbitals, made orthogonal by Löwdin's method, and our own script averages over energy, so counts and shares are approximate.", "A shell's centre is the mean energy of the middle 80% of its filled states, over all its element's atoms, and its marks are the means around their 10% and 90% points. Its count includes its share of the bonds, so a formally empty shell has one too.", "Energies are from the Fermi level, and states are counted down to −12 eV, or −17 for Ce 5d, Pu 6d and Br 4p. A shell may have gaps between its marks, so its centre is a mean and needn't be a level. Weight in a distant band can pull a mark far out, and the centre too.", "In reality the 5f states of Pu are much changed by spin–orbit coupling and by correlation, which are left out, so their figures are only a rough guide.", "Densities of states are of both spins, and are converged to about 5%, except beside narrow peaks and in dips. Those at the Fermi level are averaged over about 0.1 eV, so beside a steep edge they take in its tail.", "The rest of the states lies in shells that aren't named, such as most elements' outer s, or in no orbital, as between the atoms. Most metals' empty p shells aren't projected on, so their neighbours' counts and shares take in part of that weight.", "The d shells of Ce and Pu are wide enough to take in part of the neighbours' states, so their weight in the filled states and at the Fermi level can be too high.", "These states are calculated without spin–orbit coupling, which would split Br 4p and Ce 4f.", "The remaining notes are on the crystal's structure and ground state.", "r²SCAN leaves the 4f electron of trivalent Ce at the Fermi level, which can make an insulator a metal. A partly filled 4f shell has several states in r²SCAN, and a calculation can end in one that is up to 0.1 eV per atom above the lowest.", "A partly filled 5f shell has several states in r²SCAN, and a calculation can end in one that is up to 0.1 eV per atom above the lowest, with another gap and another ranking of the magnetic orders. In our tests, r²SCAN's volumes for metals with moments on plutonium ran from 6% too small to 10% too large.", "The ground state's moments on plutonium are the spins alone, without the orbital moments that spin–orbit coupling brings. The real moments on plutonium, and their order, may be quite different, and in many such metals they vanish.", "DFT can miss strong correlation in the 5f bands of plutonium, so the real states at the Fermi level may be quite different.", "Without a U, r²SCAN+rVV10 can turn an insulating oxide or halide with moments into a metal.", "r²SCAN+rVV10 can give a metal moments that are too large, or that the real one lacks, and can choose the wrong order."], "values": {"filled_shells": {"Ce 5d": {"electrons_per_atom": 1.5, "centre_eV": -4.13, "lower_mark_eV": -6.8, "upper_mark_eV": -0.6}, "Ce 4f": {"electrons_per_atom": 1.4, "centre_eV": -0.16, "lower_mark_eV": -1.6, "upper_mark_eV": 0.0}, "Pu 6d": {"electrons_per_atom": 1.5, "centre_eV": null, "lower_mark_eV": null, "upper_mark_eV": -0.5}, "Pu 5f": {"electrons_per_atom": 5.7, "centre_eV": -0.82, "lower_mark_eV": -1.8, "upper_mark_eV": -0.4}, "Br 4p": {"electrons_per_atom": 5.2, "centre_eV": -5.09, "lower_mark_eV": -6.0, "upper_mark_eV": -4.3}}, "states_at_the_fermi_level_per_eV_per_atom": 0.23, "mean_states_per_eV_per_atom_in_ranges_from_the_fermi_level": {"−1.5 to 0 eV": 1.06, "−0.3 to 0 eV": 0.75, "0 to 0.3 eV": 0.48, "0 to 1.5 eV": 0.77}, "shares_at_the_fermi_level_percent": {"Ce 4f": 65, "Pu 6d": 15, "Pu 5f": 10, "Ce 5d": 5, "Br 4p": 3, "the rest": 2}, "states_at_the_fermi_level_per_eV_per_atom_of_its_element": {"Ce 5d": 0.14, "Ce 4f": 1.81, "Pu 6d": 0.14, "Pu 5f": 0.094, "Br 4p": 0.01}}, "structure": {"cell": {"a": 15.878, "b": 7.611, "c": 8.567, "beta": 130.34}, "sites": [["Ce", "2a", 0, 0, 0], ["Pu", "2b", 0, 0.5, 0], ["Pu", "4e", 0.25, 0.25, 0], ["Br", "4i", 0.2473, 0, 0.2687], ["Br", "4i", 0.2558, 0, 0.7356], ["Br", "8j", 0.0054, 0.2522, 0.732]], "relaxed_in": "r²SCAN+rVV10", "starting_structure": "a calculated one from the Alexandria database"}, "ground_state": {"method": "r²SCAN+rVV10", "program": "our DFT code", "energy_above_hull_meV_per_atom": 65, "magnetic_order": "antiferromagnetic"}, "notes_on_the_results": {"notes": ["Part of Pu 6d lies far down, among the s bands, which pull its lower mark down to −9.6 eV, and can pull its centre too, which comes out at −4.53 eV, so neither is given as a value.", "Within 1.5 eV of the Fermi level the density of states, per eV and atom and averaged over about 0.1 eV, is highest (2.19) at −0.50 eV. It stays above half of that from −0.88 to −0.33 eV. Within 1.5 eV of the Fermi level it is lowest (0.21) at +0.10 eV.", "The remaining notes are on the crystal's structure and ground state.", "Spin–orbit coupling takes the ground state's density of states at the Fermi level from 0.23 to 0.35 per eV per atom."]}, "run_times": {"this_property": ["Our DFT code, r²SCAN+rVV10 single point with density of states (24 atoms, 108 k-points, 500-point k-mesh for the density of states, spin-polarised): 70 min on 16 vCPUs (Intel Xeon)."]}}